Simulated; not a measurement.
{"formula": "Gd3Mg3AuTl2", "space_group": "P-62m", "property": "Bader charges", "method": {"name": "r²SCAN, with Bader's analysis of the density", "program": "our DFT code", "known_error": "In our tests on over 100 crystals, our DFT code's and VASP's mean charges of an element differed by 0.01 e in the median, and by about 0.3 e at most, in perchlorates, where our DFT code's match a calculation with all the electrons."}, "notes": ["A Bader charge is not an oxidation state: in a salt it's usually smaller, and in an alloy it also counts how the atoms share the space.", "Our own script averages the atoms' charges, and gives any maximum of the density on a bond between two like atoms of a non-metal or metalloid to those atoms.", "Electrons between the atoms, as in an electride, count as an atom's unless the density has a maximum there.", "The values leave out spin–orbit coupling.", "The remaining notes are on the crystal's structure and ground state.", "r²SCAN can choose the wrong magnetic order in a metal."], "structure": {"cell": {"a": 7.567, "c": 4.521}, "sites": [["Gd", "3f", 0.4085, 0, 0], ["Mg", "3g", 0.7656, 0, 0.5], ["Au", "1a", 0, 0, 0], ["Tl", "2d", "1/3", "2/3", 0.5]], "relaxed_in": "r²SCAN", "starting_structure": "a calculated one from the Open Quantum Materials Database"}, "values": {"mean_charges_e": {"Gd": 1.42, "Mg": 1.36, "Au": -3.37, "Tl": -2.47}, "mean_basin_volumes_Å3": {"Gd": 21.0, "Mg": 8.6, "Au": 47.8, "Tl": 43.7}}, "ground_state": {"method": "r²SCAN", "program": "our DFT code", "energy_above_hull_meV_per_atom": 0, "magnetic_order": "antiferromagnetic"}, "run_times": {"this_property": ["Our DFT code, r²SCAN single point with Bader charges (18 atoms, 240 k-points, spin-polarised): 4.2 min on 16 vCPUs (Intel Xeon)."]}}